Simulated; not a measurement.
{"formula": "YbRu", "space_group": "Pm-3m", "property": "band gap", "method": {"name": "HSE06, without phonons or spin–orbit coupling", "program": "dft", "known_error": "In our tests HSE06 closed several narrow gaps, of up to 0.3 eV, and an optical one of 0.75 eV. A zero can also be false where the real crystal has a lower symmetry."}, "notes": ["The remaining notes are on the crystal's structure and ground state.", "r²SCAN binds trivalent Yb too weakly, by about 0.6 eV for each Yb atom beyond its usual error, and divalent YbCl₂ by 0.4, in our tests against measurement. It also puts Yb's filled 4f levels too high, which narrows the gap of a compound of divalent Yb or closes it.", "r²SCAN can give a metal moments that are too large, or that the real one lacks, and can choose the wrong order."], "caution": "Some of these results are doubtful; see the notes after them.", "values": {"band_gap_eV": 0.0}, "structure": {"cell": {"a": 3.331}, "sites": [["Yb", "1a", 0, 0, 0], ["Ru", "1b", 0.5, 0.5, 0.5]], "relaxed_in": "r²SCAN", "starting_structure": "a calculated one from the Materials Project"}, "ground_state": {"method": "r²SCAN", "program": "dft", "energy_above_hull_meV_per_atom": 140, "band_gap_eV": 0.0, "band_gap_with_spin_orbit_eV": 0.0, "magnetic_order": "antiferromagnetic"}, "notes_on_the_results": {"notes": ["The moments change markedly in HSE06: one on Yb is 1.02 μB and has turned over, against 0.64 μB in r²SCAN."]}, "run_times": {"this_property": ["HSE06 single point with band energies (4 atoms, 6×6×6 k-mesh, bands at 5 k-points, spin-polarised): 3.1 min on 16 vCPUs (AMD EPYC)."]}}